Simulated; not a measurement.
{"formula": "CaYAuTe3", "space_group": "P2_1/m", "property": "infrared spectrum", "method": {"name": "r²SCAN+rVV10, from the harmonic vibrations at Γ and the Born charges, with the response to a field in r²SCAN", "program": "dft", "known_error": "In our tests of r²SCAN on 200 measured infrared and Raman lines of 41 crystals, half of the frequencies were within 1.6% and nine in ten within 7%, soft ones worst, but no intensity was compared with a measurement."}, "notes": ["By symmetry, the optical modes are 12Ag + 6Bg, seen in Raman spectra alone; and 5Au + 10Bu, seen in infrared spectra alone.", "Only a few kinds of bond are examined in naming a mode's motion, so it may also stretch others.", "The lines are at their harmonic, transverse frequencies. Stability away from Γ wasn't calculated. Intensities are areas, averaged over directions and for a mole of the formula as it's written. A relative one has the largest as 100, and is null where symmetry forbids the line. Brackets give the direction of the field that is absorbed. Only the main shares of the kinetic energy are given.", "The values leave out spin–orbit coupling.", "The remaining notes are on the crystal's structure and ground state.", "Without spin–orbit coupling, a narrow gap in r²SCAN+rVV10 of a compound of Sb, Te, Hg or Tl can be too wide as well as too narrow."], "caution": "Some of these results are doubtful; see the notes after them.", "values": {"infrared_active_lines": 15, "strongest_line_cm-1": 159, "its_intensity_km_per_mol": 517, "total_intensity_km_per_mol": 1517, "highest_polar_longitudinal_frequency_cm-1": 201, "lines": [{"frequency_cm-1": 17, "symmetry": "Au (∥ b)", "relative_intensity": 0, "raman_active": false, "kinetic_energy": "Au 67%, Te 23%"}, {"frequency_cm-1": 31, "symmetry": "Ag", "relative_intensity": null, "raman_active": true, "kinetic_energy": "Au 71%, Te 26%"}, {"frequency_cm-1": 31, "symmetry": "Bu (⊥ b)", "relative_intensity": 0, "raman_active": false, "kinetic_energy": "Au 46%, Te 39%"}, {"frequency_cm-1": 37, "symmetry": "Bg", "relative_intensity": null, "raman_active": true, "kinetic_energy": "Au 48%, Te 41%"}, {"frequency_cm-1": 41, "symmetry": "Ag", "relative_intensity": null, "raman_active": true, "kinetic_energy": "Te 63%, Y 21%, Ca 16%"}, {"frequency_cm-1": 41, "symmetry": "Bu (⊥ b)", "relative_intensity": 1, "raman_active": false, "kinetic_energy": "Au 47%, Te 42%"}, {"frequency_cm-1": 53, "symmetry": "Bg", "relative_intensity": null, "raman_active": true, "kinetic_energy": "Te 54%, Y 23%, Au 21%"}, {"frequency_cm-1": 59, "symmetry": "Ag", "relative_intensity": null, "raman_active": true, "kinetic_energy": "Au 91%"}, {"frequency_cm-1": 64, "symmetry": "Ag", "relative_intensity": null, "raman_active": true, "kinetic_energy": "Te 55%, Y 24%, Ca 16%"}, {"frequency_cm-1": 75, "symmetry": "Au (∥ b)", "relative_intensity": 7, "raman_active": false, "kinetic_energy": "Te 88%", "motion": "stretches Au–Te"}, {"frequency_cm-1": 81, "symmetry": "Bu (⊥ b)", "relative_intensity": 9, "raman_active": false, "kinetic_energy": "Te 70%, Au 17%", "motion": "stretches Au–Te"}, {"frequency_cm-1": 91, "symmetry": "Ag", "relative_intensity": null, "raman_active": true, "kinetic_energy": "Te 80%"}, {"frequency_cm-1": 94, "symmetry": "Bg", "relative_intensity": null, "raman_active": true, "kinetic_energy": "Te 64%, Au 28%", "motion": "stretches Au–Te"}, {"frequency_cm-1": 101, "symmetry": "Au (∥ b)", "relative_intensity": 0, "raman_active": false, "kinetic_energy": "Te 100%"}, {"frequency_cm-1": 103, "symmetry": "Bg", "relative_intensity": null, "raman_active": true, "kinetic_energy": "Te 97%"}, {"frequency_cm-1": 106, "symmetry": "Bu (⊥ b)", "relative_intensity": 5, "raman_active": false, "kinetic_energy": "Te 71%, Au 17%", "motion": "stretches Au–Te"}, {"frequency_cm-1": 108, "symmetry": "Ag", "relative_intensity": null, "raman_active": true, "kinetic_energy": "Te 97%", "motion": "stretches Au–Te"}, {"frequency_cm-1": 119, "symmetry": "Ag", "relative_intensity": null, "raman_active": true, "kinetic_energy": "Te 79%"}, {"frequency_cm-1": 119, "symmetry": "Bu (⊥ b)", "relative_intensity": 14, "raman_active": false, "kinetic_energy": "Te 79%"}, {"frequency_cm-1": 124, "symmetry": "Bu (⊥ b)", "relative_intensity": 7, "raman_active": false, "kinetic_energy": "Te 78%"}, {"frequency_cm-1": 132, "symmetry": "Au (∥ b)", "relative_intensity": 10, "raman_active": false, "kinetic_energy": "Y 62%, Ca 23%, Te 16%"}, {"frequency_cm-1": 133, "symmetry": "Bg", "relative_intensity": null, "raman_active": true, "kinetic_energy": "Y 63%, Te 21%, Ca 16%"}, {"frequency_cm-1": 138, "symmetry": "Ag", "relative_intensity": null, "raman_active": true, "kinetic_energy": "Te 89%"}, {"frequency_cm-1": 142, "symmetry": "Bu (⊥ b)", "relative_intensity": 70, "raman_active": false, "kinetic_energy": "Ca 57%, Te 28%"}, {"frequency_cm-1": 146, "symmetry": "Ag", "relative_intensity": null, "raman_active": true, "kinetic_energy": "Ca 52%, Te 39%"}, {"frequency_cm-1": 153, "symmetry": "Bu (⊥ b)", "relative_intensity": 35, "raman_active": false, "kinetic_energy": "Y 47%, Te 39%"}, {"frequency_cm-1": 159, "symmetry": "Au (∥ b)", "relative_intensity": 100, "raman_active": false, "kinetic_energy": "Ca 69%, Te 20%"}, {"frequency_cm-1": 160, "symmetry": "Ag", "relative_intensity": null, "raman_active": true, "kinetic_energy": "Y 54%, Te 39%"}, {"frequency_cm-1": 162, "symmetry": "Bg", "relative_intensity": null, "raman_active": true, "kinetic_energy": "Ca 69%, Te 23%"}, {"frequency_cm-1": 165, "symmetry": "Bu (⊥ b)", "relative_intensity": 28, "raman_active": false, "kinetic_energy": "Ca 68%, Te 30%"}, {"frequency_cm-1": 169, "symmetry": "Ag", "relative_intensity": null, "raman_active": true, "kinetic_energy": "Ca 74%"}, {"frequency_cm-1": 182, "symmetry": "Ag", "relative_intensity": null, "raman_active": true, "kinetic_energy": "Y 69%, Ca 19%"}, {"frequency_cm-1": 189, "symmetry": "Bu (⊥ b)", "relative_intensity": 6, "raman_active": false, "kinetic_energy": "Y 72%, Te 16%"}]}, "structure": {"cell": {"a": 8.352, "b": 4.255, "c": 10.148, "beta": 103.1}, "sites": [["Ca", "2e", 0.209, 0.25, 0.2808], ["Y", "2e", 0.6814, 0.25, 0.1737], ["Au", "2e", 0.0927, 0.25, 0.586], ["Te", "2e", 0.0659, 0.25, 0.8524], ["Te", "2e", 0.5881, 0.25, 0.8557], ["Te", "2e", 0.7128, 0.25, 0.4776]], "relaxed_in": "r²SCAN+rVV10", "starting_structure": "a calculated one from the Open Quantum Materials Database"}, "ground_state": {"method": "r²SCAN+rVV10", "program": "dft", "energy_above_hull_meV_per_atom": 32, "magnetic_order": "none"}, "notes_on_the_results": {"notes": ["The Born charges, as means over directions and each element's atoms, are 2.88 for Ca, 3.57 for Y, 0.94 for Au and −2.47 for Te. A line's dipole needn't follow from the mean Born charges, since their principal values run from 2.13 to 4.32 for Y, from 0.51 to 1.33 for Au and from −2.95 to −1.60 for Te.", "The lowest vibration at Γ, at 17 cm⁻¹, is too near zero to tell whether the crystal would distort."]}, "run_times": {"this_property": ["r²SCAN+rVV10 finite-difference Γ-point phonons with their ground state (12 atoms, 120 k-points): 5.9 min on 16 vCPUs (Intel Xeon).", "r²SCAN DFPT permittivity and Born charges with their ground state (12 atoms, 120 k-points, further k-points of its own for the field's response): 2.7 min on 16 vCPUs (AMD EPYC).", "Together these used 2.3 vCPU-hours."]}}